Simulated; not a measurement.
{"formula": "LaScO2Se", "space_group": "Cmcm", "property": "elastic stiffness", "method": {"name": "r²SCAN, from the stresses under strains of about 1% with the atoms relaxed, at 0 K", "program": "dft", "known_error": "In our tests of r²SCAN on semiconductors and insulators without moments, the bulk modulus was typically 6% from the measured one (167 crystals), and the shear modulus 4%, mostly too high (57)."}, "notes": ["The constants are the independent ones, in Voigt's notation, with x along a and y in the plane of a and b.", "The remaining notes are on the crystal's structure and ground state.", "The gap in r²SCAN is typically 20 to 30% too narrow, by our tests."], "structure": {"cell": {"a": 5.478, "b": 12.254, "c": 5.397}, "sites": [["La", "4c", 0, 0.1125, 0.25], ["Sc", "4c", 0, 0.4316, 0.25], ["O", "8e", 0.2643, 0, 0], ["Se", "4c", 0, 0.7502, 0.25]], "relaxed_in": "r²SCAN", "starting_structure": "a calculated one from the Alexandria database"}, "values": {"bulk_modulus_GPa": null, "shear_modulus_GPa": null, "young_modulus_GPa": null, "poisson_ratio": null, "elastically_stable": false, "elastic_constants_GPa": {"C11": 167, "C12": 38.3, "C13": 64.6, "C22": 131, "C23": 39.7, "C33": 177, "C44": -7.4, "C55": 70.4, "C66": -22.6}, "density_g_per_cm3": 5.41}, "ground_state": {"method": "r²SCAN", "program": "dft", "energy_above_hull_meV_per_atom": 95, "magnetic_order": "none"}, "notes_on_the_results": {"notes": ["The crystal is mechanically unstable, and has no moduli: the strain ε₆ lowers its energy."]}, "run_times": {"this_property": ["r²SCAN relaxation in a fixed cell for the elastic constants, 6 runs (10 atoms, 120 k-points): from 11 s to 16 s (both of those: 5 steps) on 16 vCPUs (AMD EPYC), summing to 78 s.", "r²SCAN relaxation in a fixed cell for the elastic constants (10 atoms, 120 k-points, 1 step): 11 s on 4 vCPUs (AMD EPYC).", "Together these used 22 vCPU-minutes."]}}